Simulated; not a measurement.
{"film": "amorphous InGaZnO₄ of low density (4.75 g/cm³)", "defect": "two H in an oxygen vacancy", "method": "Plane-wave PAW DFT in VASP 6.6.1, with the potentials In_d, Ga_d_GW, Zn, O and H, at 450 eV, in a periodic amorphous cell of about 72 metal atoms, made self-consistent at the one k-point (¼, ¼, ¼). Each run begins with a rough one in PBEsol, which in a charged cell gives a BRMIX warning, as it starts from neutral atoms. Every run is a single point at a structure that r²SCAN relaxed in our DFT code, in a cell that a learned potential had quenched. A defect's structure is a minimum from a search about one site. It needn't be the lowest there, nor its charge the stable one. The cell has one defect for about 100 O, and a uniform background cancels any charge. Its O are matched to the perfect film's by the least movement, which also names any vacant site, and a distance from the defect is from the nearest of that site and its H. r²SCAN and LAK are meta-GGAs, and HSE06 is a screened hybrid. A quadrupole coupling, as NMR sees it, is C_Q = eQV_zz/h, where V_zz is the largest principal value in size of the electric field gradient at the nucleus, with the atoms at rest and no spin. η is that tensor's asymmetry, from 0 to 1, and near 1 the sign of C_Q means little. Q is 2.85783 for ²H, −25.58 for ¹⁷O, 772 for ¹¹⁵In, 107 for ⁷¹Ga and 122 for ⁶⁷Zn, in mb (Pyykkö, Mol. Phys. 116, 1328, 2018), the last good to 8%. The cores are frozen, so their polarisation is left out. The atoms described are any H, any hydroxyl's O, the nearest metal to any H on metal and, where electrons are trapped, the nearby metal or pair of metals whose spheres gain most s electrons in r²SCAN. Beside an H, those must also match the metals that hold the electrons in our DFT code. If that leaves no O or no metal, the most changed one is added, which is that within 4 Å whose 1s level the defect moves most, up or down. In, Ga and Zn count as bonded to O within 2.65, 2.35 and 2.5 Å, and to H within 2.45, 2.2 and 2.25, and H to O within 1.3.", "film's_making": "The film is modelled by 8 cubic, periodic and stoichiometric cells of 168 atoms, with no surface and no hydrogen of their own. A learned potential cooled each from a melt, at 10 K/ps from 1,900 to 700 K, in a swollen box that it then released, which left it less dense, with wider voids. r²SCAN relaxed the cells to zero pressure, though a cube keeps a shear stress of about 1 GPa, and aged them: it put a vacancy (neutral, and +2) or a proton at each O, or a hydride beside each metal atom, relaxed, undid that and relaxed again, and kept any form that was over 0.04 eV lower with no O–O or metal–metal bond. A wider search can still find lower ones. A sputtered or ALD film isn't made so, and its structure may differ.", "known_errors": "Against PySCF's r²SCAN with all electrons in 11 small molecules, the gradients at In, Ga and Zn were on average 10 to 12% too small with the usual potentials, and 2 to 4% with semicore ones, which free the next s and p shells. With either they were about 4% too small at O, and 3% too large at H. In four cells of amorphous InGaZnO₄, semicore potentials raised In's by 10%, Ga's by 9% and Zn's by 4%. No value here is corrected for that. In five defects' cells with the usual potentials, a cutoff of 600 eV or four k-points moved an element's in r²SCAN by under 1% on average. No larger cell was tried, and no second code has repeated a film.", "lab_check": "Against seven measured couplings of Zn, Ga and O in crystalline oxides and hydroxides, r²SCAN's median miss was 20%, which misses our bar of 15%, LAK's 20% and HSE06's 18%. r²SCAN's were 20 to 26% too small at three Ga, 43% at the one Zn, and up to 17% too large at three O. With semicore potentials, which we tried afterwards, its median miss was 18%. We found none at In or H, or in a film.", "series": "Quadrupole couplings: pairs of H in oxygen vacancies in amorphous InGaZnO₄ of low density (4.75 g/cm³)", "cell": {"name": "cell 4, site 97", "atoms_with_no_defect": "In24 Ga24 Zn24 O96", "side_Å": 13.71, "film's_density_g/cm³": 4.75}, "charge": "0", "hydrogen_is": "two H on metals", "metals_about_the_vacant_site_in_the_perfect_film": "In2Zn", "atoms_within_4_Å_of_the_defect_or_described_below,_by_their_numbers_in_this_cell,_xyz_in_Å": "the vacant site: -0.58 -0.73 1.64; H 167: 0.00 0.00 0.00; H 168: -1.09 -1.76 1.62; In 18: 1.39 -0.21 0.97; Zn 55: -1.62 -2.58 3.11; In 13: -2.36 -1.76 0.29; Zn 71: 0.57 -0.74 3.85; O 131: 0.31 -2.61 3.62; O 76: -3.65 -1.64 2.13; O 89: 1.33 0.66 2.91; O 74: -1.10 -3.14 -0.80; O 151: -1.99 -4.39 2.50; O 127: 1.99 -2.29 1.13; O 94: -2.92 -0.26 -0.88; In 5: -1.21 -4.75 0.50; O 129: -0.57 -1.05 -2.98; O 115: 3.16 0.67 0.52; O 145: -2.41 -1.66 4.67; Zn 50: 1.61 -3.63 2.52; O 91: -3.83 -3.31 0.03; O 142: 2.51 -0.49 -2.46; Ga 31: -0.17 -2.74 -2.34; Ga 42: -3.95 -0.98 3.82; Zn 63: -2.51 -0.42 -2.72; O 147: 0.57 -5.16 1.74; In 14: 1.05 0.26 -3.65; Ga 27: -4.83 -2.98 1.51", "nuclei": [{"nucleus": "²H of atom 167", "is": "an H on metal", "neighbours_(and_how_many_O_each_metal_has)": "In at 1.71 Å (3 O); nearest O at 3.06 and 3.21 Å", "C_Q_MHz": {"r²SCAN": 0.063, "LAK": 0.066, "HSE06": 0.063}, "η": {"r²SCAN": 0.04, "LAK": 0.04, "HSE06": 0.05}}, {"nucleus": "²H of atom 168", "is": "an H on metal", "neighbours_(and_how_many_O_each_metal_has)": "Zn at 1.78 Å (4 O), In at 1.84 Å (4 O); nearest O at 2.58 and 2.61 Å", "C_Q_MHz": {"r²SCAN": 0.044, "LAK": 0.046, "HSE06": 0.045}, "η": {"r²SCAN": 0.69, "LAK": 0.69, "HSE06": 0.69}}, {"nucleus": "¹⁷O of atom 76", "is": "the most changed O within 4 Å", "neighbours_(and_how_many_O_each_metal_has)": "Ga at 1.84 Å (4 O), Ga at 1.89 Å (4 O), In at 2.25 Å (4 O), Zn at 2.44 Å (4 O)", "from_the_defect_Å": 2.61, "in_the_perfect_film": "Ga at 1.88 Å (4 O), Ga at 1.94 Å (4 O), In at 2.21 Å (5 O), Zn at 2.23 Å (4 O)", "moved_from_there_Å": 0.34, "in_the_perfect_film_in_r²SCAN": {"C_Q_MHz": 3.94, "η": 0.56}, "C_Q_MHz": {"r²SCAN": 4.15, "LAK": 3.93, "HSE06": 4.33}, "η": {"r²SCAN": 0.84, "LAK": 0.83, "HSE06": 0.84}}, {"nucleus": "¹¹⁵In of atom 18", "is": "the nearest metal to an H on metal", "neighbours": "O at 2.03, 2.12 and 2.17 Å; H at 1.71 Å; nearest metal Zn at 3.03 Å", "from_the_defect_Å": 1.71, "in_the_perfect_film": "O at 2.02, 2.07, 2.08 and 2.10 Å; nearest metal Zn at 2.78 Å", "moved_from_there_Å": 0.31, "in_the_perfect_film_in_r²SCAN": {"C_Q_MHz": 340, "η": 0.72}, "C_Q_MHz": {"r²SCAN": -456, "LAK": -442, "HSE06": -474}, "η": {"r²SCAN": 0.14, "LAK": 0.14, "HSE06": 0.12}}, {"nucleus": "⁶⁷Zn of atom 55", "is": "the nearest metal to an H on metal", "neighbours": "O at 1.94, 1.98, 1.99 and 2.44 Å; H at 1.78 Å; nearest metal Ga at 2.92 Å", "from_the_defect_Å": 1.78, "in_the_perfect_film": "O at 1.91, 1.94, 1.97 and 2.23 Å; nearest metal Zn at 2.77 Å", "moved_from_there_Å": 0.32, "in_the_perfect_film_in_r²SCAN": {"C_Q_MHz": 38.1, "η": 0.3}, "C_Q_MHz": {"r²SCAN": 14.3, "LAK": 14.2, "HSE06": 14.4}, "η": {"r²SCAN": 0.77, "LAK": 0.78, "HSE06": 0.81}}], "other_atoms_within_4_Å": {"columns": "the atom (and its neighbours), its distance from the defect in Å, C_Q in MHz in the perfect film in r²SCAN, the same here in r²SCAN, LAK and HSE06, and η here in r²SCAN", "rows": ["In 13 (4 O and 1 H, was 5 O) 1.84 -244 -272 -270 -290 0.37", "Zn 71 (3 O, was 4 O) 2.50 35.3 57.4 58.1 58.4 0.29", "O 131 (Zn4) 2.58 -2.43 1.94 1.87 1.96 0.68", "O 89 (InGaZn) 2.68 -4.73 5.03 4.65 5.18 0.83", "O 74 (In2Ga) 2.79 6.06 5.87 5.37 6.14 0.76", "O 151 (InGaZn2) 2.91 3.30 3.01 2.87 3.12 0.67", "O 127 (InGaZn) 3.04 5.56 5.65 5.17 5.87 0.17", "O 94 (InZn2) 3.06 5.52 5.34 4.84 5.59 0.39", "In 5 (5 O, was 6 O) 3.20 -156 109 107 114 0.61", "O 129 (InGaZn) 3.21 5.52 5.64 5.22 5.84 0.23", "O 115 (In3) 3.27 5.99 5.31 4.74 5.64 0.28", "O 145 (Ga2Zn) 3.32 4.22 4.79 4.41 4.98 0.66", "Zn 50 (4 O) 3.40 11.7 14.5 14.7 14.8 0.78", "O 91 (InGaZn, was In2GaZn) 3.53 4.36 4.26 3.88 4.50 0.01", "O 142 (In2Zn) 3.55 5.38 5.49 5.09 5.71 0.64", "Ga 31 (4 O) 3.61 -15.6 -13.8 -13.8 -14.6 0.82", "Ga 42 (4 O) 3.69 15.5 10.1 10.0 10.4 0.16", "Zn 63 (4 O) 3.72 -16.5 -16.4 -16.5 -16.8 0.21", "O 147 (InZn3) 3.79 -0.60 0.60 0.48 0.72 0.61", "In 14 (5 O) 3.81 235 227 222 238 0.75", "Ga 27 (4 O) 3.93 -20.9 -17.2 -17.2 -17.9 0.84"]}, "run_times": ["r²SCAN ground state, with core levels and field gradients, in VASP, 2 runs (168 to 169 atoms): 566 to 728 s each on 16 vCPUs (AMD EPYC, Intel Xeon).", "LAK ground state, with core levels and field gradients, in VASP (169 atoms): 1,290 s on 16 vCPUs (AMD EPYC).", "HSE06 ground state, with core levels and field gradients, in VASP (169 atoms): 3,471 s on 16 vCPUs (Intel Xeon)."]}